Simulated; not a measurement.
{"series": "Ions by the loss of MeCp from Rh(MeCp)L (L neutral), in the gas", "what_changes": "the ligand L", "about": "These values are gathered from the members' own records, and the series may have further members that aren't given here. A pair of members is compared in the methods that have both. The methods disagree on it if two put it in opposite orders, each by more than any stated margin, and it's otherwise too close to tell if one is within that margin. Signs are counted likewise. A percentage is null where the mean size is within the margin. Agreement between methods doesn't show that they're right.", "quantities": [{"quantity": "the threshold at 0 K of dissociative attachment, with the electron on what is lost, in eV", "methods_and_checks": ["A threshold is the least energy that an electron has to bring for the parts at rest, with no barrier or resonance calculated, and a negative one means that the step gives out energy. Single points in PySCF, in a triple-zeta basis with diffuse functions (quadruple zeta for CCSD(T)), on ωB97X-D3(BJ) structures, with a shared spin–orbit shift and, unless the value is vertical, zero-point energy. A member may never have been made. Each ion has the lowest form that any start reached. Other isomers weren't searched for, and may lie lower. Thresholds of attachment aren't checked against measurements."], "members": [{"member": "e⁻ + Rh(MeCp)(cod) → Rh(cod) + MeCp⁻ (L = cod, 1,5-cyclooctadiene)", "ωB97M-V": 2.31, "PBE0-D3(BJ)": 2.29, "r²SCAN-D4": 2.34, "B2GP-PLYP-D3(BJ)": 2.65}, {"member": "e⁻ + Rh(MeCp)(C4H6) → Rh(C4H6) + MeCp⁻ (L = C4H6, butadiene)", "ωB97M-V": 2.63, "PBE0-D3(BJ)": 2.74, "r²SCAN-D4": 2.85, "B2GP-PLYP-D3(BJ)": 3.16}, {"member": "e⁻ + Rh(MeCp)(C2H4) → Rh(C2H4) + MeCp⁻ (L = C2H4, ethylene)", "ωB97M-V": 1.53, "PBE0-D3(BJ)": 1.59, "r²SCAN-D4": 1.77, "B2GP-PLYP-D3(BJ)": 1.89}, {"member": "e⁻ + Rh(MeCp)(CO) → Rh(CO) + MeCp⁻ (L = CO, carbonyl)", "note": "The triplet of Rh(MeCp)(CO) lies too close to its singlet to be sure of its spin.", "ωB97M-V": 1.23, "PBE0-D3(BJ)": 1.35, "r²SCAN-D4": 1.53, "B2GP-PLYP-D3(BJ)": 1.57}], "agreement": {"margin": 0.05, "all methods": {"on_each_member's_sign": {"agree": 4, "disagree": 0}, "on_each_pair's_order": {"agree": 6, "disagree": 0}}, "PBE0-D3(BJ) against ωB97M-V": {"on_each_member's_sign": {"agree": 4, "disagree": 0}, "on_each_pair's_order": {"agree": 6, "disagree": 0}, "mean_difference": 0.0675, "mean_absolute_difference_as_percent_of_the_mean_size": 4.0, "mean_absolute_difference_in_changes_between_members_as_percent_of_their_mean_size": 9.4}, "r²SCAN-D4 against ωB97M-V": {"on_each_member's_sign": {"agree": 4, "disagree": 0}, "on_each_pair's_order": {"agree": 6, "disagree": 0}, "mean_difference": 0.198, "mean_absolute_difference_as_percent_of_the_mean_size": 10.3, "mean_absolute_difference_in_changes_between_members_as_percent_of_their_mean_size": 16.7}, "B2GP-PLYP-D3(BJ) against ωB97M-V": {"on_each_member's_sign": {"agree": 4, "disagree": 0}, "on_each_pair's_order": {"agree": 6, "disagree": 0}, "mean_difference": 0.393, "mean_absolute_difference_as_percent_of_the_mean_size": 20.4, "mean_absolute_difference_in_changes_between_members_as_percent_of_their_mean_size": 11.8}}}, {"quantity": "the threshold at 0 K of dissociative ionisation, in eV", "methods_and_checks": ["A threshold is the least energy that an electron has to bring for the parts at rest, with no barrier or resonance calculated, and a negative one means that the step gives out energy. Single points in PySCF, in a triple-zeta basis with diffuse functions (quadruple zeta for CCSD(T)), on ωB97X-D3(BJ) structures, with a shared spin–orbit shift and, unless the value is vertical, zero-point energy. A member may never have been made. Each ion has the lowest form that any start reached. Other isomers weren't searched for, and may lie lower. The check that follows covers only the members that are marked as within it. On 16 measured thresholds of dissociative ionisation (of halomethanes, three hydrides and three carbonyls), ωB97M-V is off by a mean of 0.25 eV (2.1%), which passes the limit of 3% that was set beforehand, as do its trends."], "members": [{"member": "e⁻ + Rh(MeCp)(cod) → Rh(cod)⁺ + MeCp + 2 e⁻ (L = cod, 1,5-cyclooctadiene)", "ωB97M-V": 9.86, "PBE0-D3(BJ)": 9.75, "r²SCAN-D4": 9.75, "B2GP-PLYP-D3(BJ)": 10.25}, {"member": "e⁻ + Rh(MeCp)(C4H6) → Rh(C4H6)⁺ + MeCp + 2 e⁻ (L = C4H6, butadiene)", "ωB97M-V": 10.45, "PBE0-D3(BJ)": 10.48, "r²SCAN-D4": 10.52, "B2GP-PLYP-D3(BJ)": 10.83}, {"member": "e⁻ + Rh(MeCp)(C2H4) → Rh(C2H4)⁺ + MeCp + 2 e⁻ (L = C2H4, ethylene)", "ωB97M-V": 10.16, "PBE0-D3(BJ)": 10.24, "r²SCAN-D4": 10.44, "B2GP-PLYP-D3(BJ)": 10.74}, {"member": "e⁻ + Rh(MeCp)(CO) → Rh(CO)⁺ + MeCp + 2 e⁻ (L = CO, carbonyl)", "note": "The triplet of Rh(MeCp)(CO) lies too close to its singlet to be sure of its spin.", "ωB97M-V": 10.51, "PBE0-D3(BJ)": 10.69, "r²SCAN-D4": 10.98, "B2GP-PLYP-D3(BJ)": 11.19}], "agreement": {"margin": 0.05, "all methods": {"on_each_member's_sign": {"agree": 4, "disagree": 0}, "on_each_pair's_order": {"agree": 6, "disagree": 0}}, "PBE0-D3(BJ) against ωB97M-V": {"on_each_member's_sign": {"agree": 4, "disagree": 0}, "on_each_pair's_order": {"agree": 6, "disagree": 0}, "mean_difference": 0.045, "mean_absolute_difference_as_percent_of_the_mean_size": 1.0, "mean_absolute_difference_in_changes_between_members_as_percent_of_their_mean_size": 41.1}, "r²SCAN-D4 against ωB97M-V": {"on_each_member's_sign": {"agree": 4, "disagree": 0}, "on_each_pair's_order": {"agree": 6, "disagree": 0}, "mean_difference": 0.178, "mean_absolute_difference_as_percent_of_the_mean_size": 2.3, "mean_absolute_difference_in_changes_between_members_as_percent_of_their_mean_size": 87.1}, "B2GP-PLYP-D3(BJ) against ωB97M-V": {"on_each_member's_sign": {"agree": 4, "disagree": 0}, "on_each_pair's_order": {"agree": 6, "disagree": 0}, "mean_difference": 0.508, "mean_absolute_difference_as_percent_of_the_mean_size": 5.0, "mean_absolute_difference_in_changes_between_members_as_percent_of_their_mean_size": 48.7}}}, {"quantity": "the threshold at 0 K of dissociative attachment, with the electron on what remains, in eV", "methods_and_checks": ["A threshold is the least energy that an electron has to bring for the parts at rest, with no barrier or resonance calculated, and a negative one means that the step gives out energy. Single points in PySCF, in a triple-zeta basis with diffuse functions (quadruple zeta for CCSD(T)), on ωB97X-D3(BJ) structures, with a shared spin–orbit shift and, unless the value is vertical, zero-point energy. A member may never have been made. Each ion has the lowest form that any start reached. Other isomers weren't searched for, and may lie lower. Thresholds of attachment aren't checked against measurements."], "members": [{"member": "e⁻ + Rh(MeCp)(cod) → Rh(cod)⁻ + MeCp (L = cod, 1,5-cyclooctadiene)", "note": "The methods disagree on the spin of Rh(cod)⁻: the triplet is lower in PBE0-D3(BJ) and r²SCAN-D4, by up to 0.18 eV. The relaxed Rh(cod)⁻ is taken as the singlet in every method.", "ωB97M-V": 3.89, "PBE0-D3(BJ)": 3.85, "r²SCAN-D4": 3.74, "B2GP-PLYP-D3(BJ)": 4.01}, {"member": "e⁻ + Rh(MeCp)(C4H6) → Rh(C4H6)⁻ + MeCp (L = C4H6, butadiene)", "note": "The methods disagree on the spin of Rh(C4H6)⁻: the triplet is lower in PBE0-D3(BJ) and r²SCAN-D4, by up to 0.14 eV. The relaxed Rh(C4H6)⁻ is taken as the singlet in every method.", "ωB97M-V": 3.84, "PBE0-D3(BJ)": 3.88, "r²SCAN-D4": 3.83, "B2GP-PLYP-D3(BJ)": 4.0}, {"member": "e⁻ + Rh(MeCp)(C2H4) → Rh(C2H4)⁻ + MeCp (L = C2H4, ethylene)", "note": "In ωB97M-V, Rh(C2H4)⁻ is a mixture of spins (⟨S²⟩ is 0.53, against 0.00 for a pure singlet), and no energy is corrected for that.", "ωB97M-V": 2.84, "PBE0-D3(BJ)": 2.68, "r²SCAN-D4": 2.61, "B2GP-PLYP-D3(BJ)": 3.26}, {"member": "e⁻ + Rh(MeCp)(CO) → Rh(CO)⁻ + MeCp (L = CO, carbonyl)", "note": "The triplet of Rh(MeCp)(CO) lies too close to its singlet to be sure of its spin.", "ωB97M-V": 1.98, "PBE0-D3(BJ)": 1.72, "r²SCAN-D4": 1.62, "B2GP-PLYP-D3(BJ)": 1.64}], "agreement": {"margin": 0.05, "all methods": {"on_each_member's_sign": {"agree": 4, "disagree": 0}, "on_each_pair's_order": {"agree": 5, "disagree": 0, "too_close_to_tell": 1}}, "PBE0-D3(BJ) against ωB97M-V": {"on_each_member's_sign": {"agree": 4, "disagree": 0}, "on_each_pair's_order": {"agree": 5, "disagree": 0, "too_close_to_tell": 1}, "mean_difference": -0.105, "mean_absolute_difference_as_percent_of_the_mean_size": 4.0, "mean_absolute_difference_in_changes_between_members_as_percent_of_their_mean_size": 15.2}, "r²SCAN-D4 against ωB97M-V": {"on_each_member's_sign": {"agree": 4, "disagree": 0}, "on_each_pair's_order": {"agree": 5, "disagree": 0, "too_close_to_tell": 1}, "mean_difference": -0.187, "mean_absolute_difference_as_percent_of_the_mean_size": 6.0, "mean_absolute_difference_in_changes_between_members_as_percent_of_their_mean_size": 16.8}, "B2GP-PLYP-D3(BJ) against ωB97M-V": {"on_each_member's_sign": {"agree": 4, "disagree": 0}, "on_each_pair's_order": {"agree": 5, "disagree": 0, "too_close_to_tell": 1}, "mean_difference": 0.09, "mean_absolute_difference_as_percent_of_the_mean_size": 8.3, "mean_absolute_difference_in_changes_between_members_as_percent_of_their_mean_size": 34.5}}}]}